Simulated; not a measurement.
{"formula": "CsNaMoBr6", "space_group": "P312", "property": "magnetic ground state among collinear orders", "method": {"name": "r²SCAN+U+rVV10 (U = 2.7 eV on Mo)", "program": "dft", "known_error": "On oxides and halides with a U in our tests, it told rightly whether a magnet has a net moment or is an antiferromagnet in 158 of 184, missed measured ordered moments by 0.3 μB on average, and gave an order to 10 of 11 that really have none. Its competing phases and elements may have used any of our builds. Put on one zero, their energies agreed within 0.13 meV per atom in nine of ten, but about one magnetic run in fifty ended in another state."}, "notes": ["The moments are spins alone, and a site's is that within a sphere whose radius is about 0.4 of its atom's shortest bond. That holds only a third to three quarters of a 4d or 5d ion's spin."], "caution": "Some of these results are doubtful; see the notes after them.", "structure": {"cell": {"a": 7.111, "c": 7.902}, "sites": [["Cs", "1a", 0, 0, 0], ["Na", "1d", "1/3", "2/3", 0.5], ["Mo", "1f", "2/3", "1/3", 0.5], ["Br", "6l", 0.3776, 0.0366, 0.6884]], "relaxed_in": "r²SCAN+U+rVV10 (U = 2.7 eV on Mo)", "starting_structure": "a calculated one from the Alexandria database"}, "values": {"magnetic_order": "ferromagnetic", "kind_of_order_is_decided_in_this_method": false, "net_moment_μB_per_formula_unit": 2.0, "magnetisation_T": 0.067, "site_moments_μB": {"Mo": 1.62}, "list_of_orders": [{"order": "spins opposed in none of the Mo–Mo pairs at 7.11 Å and all at 7.90 Å", "energy_meV_per_magnetic_atom": 0.0}, {"order": "parallel spins", "energy_meV_per_magnetic_atom": 0}, {"order": "spins opposed in 2/3 of the Mo–Mo pairs at 7.11 Å and all at 7.90 Å", "energy_meV_per_magnetic_atom": 0.8}, {"order": "spins opposed in 2/3 of the Mo–Mo pairs at 7.11 Å and none at 7.90 Å", "energy_meV_per_magnetic_atom": 0.8}]}, "ground_state": {"method": "r²SCAN+U+rVV10", "program": "dft", "energy_above_hull_meV_per_atom": 108}, "notes_on_the_results": {"notes": ["By their coarse meshes of k-points, the list's energies can be several meV off.", "The magnetic order is undecided, since the lowest states are too close to rank with confidence. One of them has opposed spins and no net moment, and the values are for another. The spins lie 7.1 Å or more apart and hardly couple, so they would be paramagnetic at all but the lowest temperatures.", "This is the lowest state found from five collinear starts. The list's distances and energies, per Mo, are from rougher runs with fewer k-points, on the structure relaxed from parallel spins. With the full k-points, and relaxed only where that promised a gain, the best other state lies within 0.1 meV per Mo of it. The gap depends on the order: in r²SCAN+U+rVV10 and on the same k-points, another state, with opposed spins and no net moment, has a gap that is 0.06 eV wider. In the rougher runs, an opposed order at +0.8 meV per Mo has a gap in r²SCAN+U+rVV10 that is 0.23 eV wider than parallel spins'. The list leaves out the state without moments, which lies at +1814.", "The electrons with a U may settle in several states, and this is the lowest that a search found in this cell.", "The gap in r²SCAN+U+rVV10 may be too narrow, but a U on Mo or W can also open a gap in a crystal that is really a metal."]}}